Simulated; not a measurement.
{"formula": "AgC6F5", "space_group": "Cmcm", "property": "Seebeck coefficient against doping and temperature", "of": {"carriers": "electrons"}, "method": {"name": "Boltzmann equation at a constant relaxation time, on HSE06's bands with spin–orbit coupling, as our own script fitted them to its levels and r²SCAN's", "program": "The DFT code and BoltzTraP2 26.3.1"}, "notes": ["BoltzTraP2 interpolated the bands from 278 k-points that symmetry leaves distinct, and misses further points near the edges by about 2 meV.", "Each mass is that of one parabolic band with as many electrons and the same conductivity or Seebeck coefficient.", "While one sign of carrier conducts, the coefficient depends on how the relaxation time changes with energy, and not on its length. The second set of values has scattering in proportion to the density of states, which in doped crystals missed measurements by more, nearly always falling short, and sometimes had the wrong sign.", "The highest power factor is sought among the dopings of 10¹⁷ to 10²¹ per cm³ that give the coefficient the carriers' own sign, and leave the Fermi level within 0.5 eV of the gap.", "Doping only moves the Fermi level in the static crystal's bands, which is crude at 10²¹ per cm³. Phonon drag and polarons are left out, and whether the crystal can be so doped or so heated isn't calculated.", "The remaining notes are on the crystal's structure and ground state.", "r²SCAN+rVV10 puts Cu's and Ag's filled d levels too high, so such a compound's gap is typically 1 to 2 eV too narrow, and can close."], "caution": "Some of these results are doubtful; see the notes after them.", "values": {"net_doping_per_cm3": [1e+18, 1e+19, 1e+20, 1e+21], "seebeck_coefficient_microvolt_per_K": {"300 K": [-700, -502, -305, -115], "600 K": [-757, -558, -360, -160], "900 K": [-782, -584, -385, -185]}, "seebeck_coefficient_with_scattering_by_density_of_states_microvolt_per_K": {"300 K": [-664, -466, -275, -113], "600 K": [-759, -561, -364, -177], "900 K": [-801, -602, -404, -209]}, "seebeck_coefficient_by_axis_microvolt_per_K": {"a": {"300 K": [-662, -464, -267, -70], "600 K": [-706, -507, -308, -102], "900 K": [-727, -528, -329, -124]}, "b": {"300 K": [-676, -478, -280, -82], "600 K": [-718, -519, -320, -115], "900 K": [-740, -541, -342, -138]}, "c": {"300 K": [-711, -512, -316, -126], "600 K": [-768, -570, -371, -171], "900 K": [-792, -594, -395, -193]}}, "conductivity_over_relaxation_time_1e18_per_ohm_m_s": {"300 K": [0.017, 0.17, 1.7, 16], "600 K": [0.015, 0.15, 1.5, 15], "900 K": [0.014, 0.14, 1.4, 13]}, "conductivity_over_relaxation_time_by_axis_1e18_per_ohm_m_s": {"a": {"300 K": [0.0026, 0.026, 0.25, 1.8], "600 K": [0.0016, 0.016, 0.16, 1.2], "900 K": [0.0012, 0.012, 0.11, 0.91]}, "b": {"300 K": [0.012, 0.12, 1.2, 9.4], "600 K": [0.0084, 0.084, 0.82, 6.7], "900 K": [0.0064, 0.063, 0.62, 5.2]}, "c": {"300 K": [0.037, 0.37, 3.7, 37], "600 K": [0.036, 0.36, 3.6, 36], "900 K": [0.035, 0.35, 3.5, 34]}}, "fermi_level_above_the_conduction_band_bottom_eV": {"300 K": [-0.15, -0.09, -0.03, 0.06], "600 K": [-0.35, -0.23, -0.11, 0.04], "900 K": [-0.56, -0.38, -0.2, 0.0]}, "conductivity_mass_in_electron_masses": {"300 K": [1.6, 1.6, 1.6, 1.8], "600 K": [1.8, 1.8, 1.8, 1.9], "900 K": [2.0, 2.0, 2.0, 2.1]}, "seebeck_mass_in_electron_masses": {"300 K": [5.0, 5.0, 4.9, 4.3], "600 K": [3.8, 3.8, 3.8, 3.4], "900 K": [3.1, 3.1, 3.1, 2.8]}, "highest_power_factor_over_relaxation_time_1e10_W_per_m_K2_s": {"300 K": 24, "600 K": 38, "900 K": 46}, "doping_at_that_power_factor_per_cm3": {"300 K": 5e+20, "600 K": 8e+20, "900 K": 1e+21}, "seebeck_coefficient_at_that_power_factor_microvolt_per_K": {"300 K": -168, "600 K": -184, "900 K": -188}, "gap_of_these_bands_eV": 3.98}, "structure": {"cell": {"a": 9.677, "b": 11.279, "c": 5.517}, "sites": [["Ag", "4a", 0, 0, 0], ["C", "4c", 0, 0.1503, 0.25], ["C", "4c", 0, 0.4008, 0.25], ["C", "8g", 0.1216, 0.2168, 0.25], ["C", "8g", 0.1239, 0.3393, 0.25], ["F", "4c", 0, 0.5186, 0.25], ["F", "8g", 0.2429, 0.3996, 0.25], ["F", "8g", 0.245, 0.1619, 0.25]], "relaxed_in": "r²SCAN+rVV10", "starting_structure": "a measured one from the Crystallography Open Database"}, "ground_state": {"method": "r²SCAN+rVV10", "program": "dft", "energy_above_hull_meV_per_atom": 391, "magnetic_order": "none"}, "notes_on_the_results": {"notes": ["The bands are r²SCAN's, corrected by a fit to HSE06's own levels at 38 k-points. Near the edges the fit misses a point that is left out of it by about 2 meV, on average.", "The bands have a gap of 3.98 eV, against a gap of 3.16 eV in r²SCAN with spin–orbit coupling.", "Within 0.3 eV of their bottom, the conduction bands have minima at a point near k = (0.02, 0.6, 0.35) (4 valleys). Here k is in the reciprocal axes of the conventional cell. Valleys with a barrier of under 15 meV between them count as one.", "The values without an axis are for grains of all orientations side by side. It can conduct under 5% as well along a as it does at best, so the coefficient there is of little use."], "on_the_method": {"known_error": "In our only tests with gaps over 1 eV in r²SCAN, on three oxides and TiCoSb, whose gaps reach 2.2 eV, it fell short of all 14 measured coefficients, typically by a third."}}, "run_times": {"this_property": ["r²SCAN single point, 2 runs (24 atoms): 12 s (32 k-points) and 21 s (128 k-points) on 4 vCPUs (AMD EPYC).", "r²SCAN single point with band energies (24 atoms, 32 k-points, bands at 56 k-points): 11 s on 16 vCPUs (AMD EPYC).", "r²SCAN single point with band energies, 2 runs (24 atoms, 32 k-points): 14 s (bands at 15 k-points) and 16 s (bands at 21 k-points) on 4 vCPUs (AMD EPYC).", "r²SCAN+SOC single point with band energies, 8 runs (24 atoms, 32 k-points): from 9 s (bands at 4 k-points) to 51 s (bands at 86 k-points) on 16 vCPUs, summing to 3.6 min.", "Gaussian-process model of a hybrid's correction to the bands, 3 runs: 1 to 2 s each on 4 vCPUs (Intel Xeon), summing to 4 s.", "HSE06+SOC single point with band energies, 4 runs (24 atoms, 3×3×3 k-mesh, light settings): from 1.7 min (bands at 6 k-points) to 2.0 min (bands at 9 k-points) on 32 vCPUs (AMD EPYC), summing to 7.2 min.", "BoltzTraP2, band interpolation and Boltzmann transport (24 atoms, 10 bands, 278 irreducible k-points): 4 s on 4 vCPUs (Intel Xeon).", "BoltzTraP2, band interpolation and search for valleys (24 atoms, 10 bands, 278 irreducible k-points): 2 s on 4 vCPUs (Intel Xeon).", "Together these used 4.9 vCPU-hours."]}}